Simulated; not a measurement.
{"formula": "YNiIrGe2", "space_group": "P4/nmm", "property": "band gap", "method": {"name": "HSE06, without phonons or spin–orbit coupling", "program": "dft", "known_error": "In our tests HSE06 closed several narrow gaps, of up to 0.3 eV, and an optical one of 0.75 eV. A zero can also be false where the real crystal has a lower symmetry."}, "structure": {"origin_choice": 2, "cell": {"a": 4.119, "c": 9.731}, "sites": [["Y", "2c", 0.25, 0.25, 0.2578], ["Ni", "2c", 0.25, 0.25, 0.6207], ["Ir", "2a", 0.75, 0.25, 0], ["Ge", "2b", 0.75, 0.25, 0.5], ["Ge", "2c", 0.25, 0.25, 0.8583]], "relaxed_in": "r²SCAN", "starting_structure": "a guess, made by putting other elements into another crystal's structure, and relaxing or resizing it with learned potentials"}, "values": {"band_gap_eV": 0.0, "band_gap_with_spin_orbit_eV": null}, "ground_state": {"method": "r²SCAN", "program": "dft", "energy_above_hull_meV_per_atom": 0, "band_gap_eV": 0.0, "band_gap_with_spin_orbit_eV": 0.0, "magnetic_order": "none"}, "notes_on_the_results": {"notes": ["HSE06 with spin–orbit coupling wasn't run, since so plain a metal would have no gap with it either."]}, "run_times": {"this_property": ["HSE06 single point with band energies (10 atoms, 147 k-points, bands at 10 k-points): 30 s on 16 vCPUs (AMD EPYC)."]}}